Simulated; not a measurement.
{"formula": "Bi2TeSe2", "space_group": "R-3m", "property": "one free layer's structure and bands, and the energy to peel it off the crystal", "method": {"name": "r²SCAN+rVV10, with HSE06 for the gap that is marked so", "program": "dft", "known_error": "In our tests its exfoliation energies lay within the wide scatter of measurements for three crystals and 35% under the one measurement for a fourth, the gaps of 11 monolayers were on average a fifth narrower than tunnelling spectra give on a substrate (which itself narrows them), and the ionisation energies of three dichalcogenides were within 0.15 eV of the usual values on a substrate, so that with the narrow gaps their affinities came out 0.4 to 0.6 eV too large, while wide-gap BN's ionisation energy was 1.5 eV too small. Those tests were all without HSE06."}, "notes": ["The layer's other figures leave out spin–orbit coupling.", "The shortest contact between the crystal's layers is Se–Se.", "The layer was relaxed with about 14 Å of vacuum between its images, keeping its symmetry, and wasn't tested for distortions or unstable vibrations. Its cell is converged to about 0.3% by its stress, with any steps made between relaxations in fixed cells.", "The space group and the ground state are the bulk crystal's, as are the sizes of the errors in the later notes, though their warnings about the method hold for the layer too.", "The remaining notes are on the crystal's structure and ground state.", "The ground state's two gaps alone don't show whether spin–orbit coupling has inverted the bands.", "Without spin–orbit coupling, the gap in r²SCAN+rVV10 of a compound of Pb, Bi or Po can be far wider than the real one, as it is in PbTe and Bi₂Te₃.", "With spin–orbit coupling a gap in r²SCAN+rVV10 is usually too narrow, unless the bands are inverted, so it needn't be nearer the real one than the gap without."], "caution": "Some of these results are doubtful; see the notes after them.", "values": {"exfoliation_energy_meV_per_Å2": 18.7, "exfoliation_energy_meV_per_atom": 58, "layer_band_gap_eV": 1.47, "layer_gap_is_direct": false, "layer_least_direct_gap_eV": 1.64, "layer_valence_top_at": "a point 0.3 of the way from Γ to K", "layer_conduction_bottom_at": "Γ", "layer_band_gap_hse06_eV": 1.68, "layer_band_gap_with_spin_orbit_eV": 0.5, "layer_ionisation_energy_eV": 6.17, "layer_electron_affinity_eV": 4.7, "layer_magnetic_order": "none", "layer_thickness_between_outermost_nuclei_Å": 7.28, "layer_strain_when_freed_percent": -0.5, "layer_spacing_in_the_crystal_Å": 9.96, "shortest_contact_between_layers_Å": 3.66}, "structure": {"free_layer": {"layer_group_in_its_standard_setting": "p-3m1", "cell": {"a": 4.215, "b": 4.215, "gamma": 120.0}, "columns": ["element", "x", "y", "height_Å"], "atoms": [["Bi", 0.6667, 0.3333, -2.132], ["Bi", 0.3333, 0.6667, 2.132], ["Te", 0.0, 0.0, 0.0], ["Se", 0.3333, 0.6667, -3.638], ["Se", 0.6667, 0.3333, 3.638]], "relaxed_in": "r²SCAN+rVV10"}, "bulk_crystal": {"cell": {"a": 4.235, "c": 29.878}, "sites": [["Bi", "6c", 0, 0, 0.4043], ["Te", "3a", 0, 0, 0], ["Se", "6c", 0, 0, 0.2122]], "relaxed_in": "r²SCAN+rVV10", "starting_structure": "a calculated one from the Materials Project"}}, "ground_state": {"method": "r²SCAN+rVV10", "program": "dft", "energy_above_hull_meV_per_atom": 41, "magnetic_order": "none"}, "notes_on_the_results": {"notes": ["Where the edges lie is less sure than the gap, since other valleys may come close.", "In HSE06, by the DFT code, at the same positions and without spin–orbit coupling, the layer's gap is 1.68 eV, indirect by 0.16 eV. The crystal's gap in HSE06 is 1.20 eV.", "In the DFT code's r²SCAN+rVV10, the layer's gap is 0.50 eV with spin–orbit coupling and 1.47 eV without.", "The remaining notes are on the crystal's structure and ground state.", "Another structure of this formula, one from the Materials Project in space group R3m, lies 40 meV per atom below the crystal."]}, "run_times": {"this_property": ["r²SCAN+rVV10 single point, 8 runs (5 atoms): from 6 s to 19 s (both of those: 256 k-points) on 4 vCPUs (AMD EPYC), summing to 81 s.", "r²SCAN+rVV10 relaxation in a fixed cell, 3 runs (5 atoms, 64 k-points, cell with vacuum): from 20 s (3 steps) to 29 s (5 steps) on 4 vCPUs (AMD EPYC), summing to 77 s.", "r²SCAN+rVV10 single point with band energies, 4 runs (5 atoms, 36 k-points, cell with vacuum): from 10 s (bands at 26 k-points) to 12 s (bands at 33 k-points) on 4 vCPUs (AMD EPYC), summing to 45 s.", "HSE06 single point with band energies, 2 runs (5 atoms): 72 s (100 k-points, bands at 6 k-points) and 2.3 min (98 k-points, bands at 3 k-points, cell with vacuum) on 16 vCPUs (AMD EPYC).", "r²SCAN+rVV10+SOC single point with band energies (5 atoms, 25 k-points, bands at 10 k-points, cell with vacuum): 41 s on 4 vCPUs (AMD EPYC).", "r²SCAN+rVV10+SOC single point with band energies (5 atoms, 25 k-points, with a search for the band edges, cell with vacuum): 15 s on 16 vCPUs (AMD EPYC).", "Together these used 76 vCPU-minutes."]}}